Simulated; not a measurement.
{"formula": "Cs2CaZn3F12", "space_group": "R-3m", "property": "relaxed structure and formation energy", "method": {"name": "r²SCAN", "program": "dft", "known_error": "On oxides and halides in our tests, it missed measured formation enthalpies by 0.07 eV per atom and volumes by 1% on average. Its competing phases and elements may have used any of our builds. Put on one zero, their energies agreed within 0.13 meV per atom in nine of ten, but about one magnetic run in fifty ended in another state."}, "notes": ["A learned potential took the relaxation's first steps, and DFT finished it. No distortion of lower symmetry was looked for, except any that an order of spins or orbitals brings, so the crystal may be unstable against one.", "The hull is built from a list of measured and predicted phases of these elements, in the same method. Most of those were relaxed by a learned potential and then loosely by DFT, which in a few left the potential's cell as it was.", "The states at the Fermi level are averaged over about 0.1 eV.", "A label such as F1 counts that element's sites, in the structure's order.", "The formation energy is relative to bcc Cs, fcc Ca, hcp Zn and F₂ molecules.", "Our list of phases has no other structure of this formula, so none was compared.", "Without a U, r²SCAN can turn an insulating oxide or halide with moments into a metal.", "r²SCAN can give a metal moments that are too large, or that the real one lacks, and can choose the wrong order."], "caution": "Some of these results are doubtful; see the notes after them.", "structure": {"cell": {"a": 7.465, "c": 18.015}, "sites": [["Cs", "6c", 0, 0, 0.3856], ["Ca", "3a", 0, 0, 0], ["Zn", "9d", 0.5, 0, 0.5], ["F", "18h", 0.1281, 0.8719, 0.173], ["F", "18h", 0.1525, 0.8475, 0.9391]], "relaxed_in": "r²SCAN", "before_relaxation": {"source": "a calculated one from the Alexandria database", "space_group": "R-3m", "cell": {"a": 7.605, "c": 18.387}, "sites": [["Cs", "6c", 0, 0, 0.3834], ["Ca", "3a", 0, 0, 0], ["Zn", "9d", 0.5, 0, 0.5], ["F", "18h", 0.1291, 0.8709, 0.1739], ["F", "18h", 0.1512, 0.8488, 0.9395]]}}, "values": {"formation_energy_eV_per_atom": -2.718, "energy_above_hull_meV_per_atom": 24, "cohesive_energy_eV_per_atom": 3.74, "band_gap_eV": 0.0, "states_at_fermi_level_per_eV_per_atom": 0.27, "unenhanced_sommerfeld_coefficient_mJ_per_K2_per_mol_of_atoms": 0.65, "density_g_per_cm3": 4.18, "volume_Å3_per_atom": 16.1, "magnetic_order": "ferromagnetic", "kind_of_order_is_decided_in_this_method": false, "net_moment_μB_per_formula_unit": 2.0, "dimensions_of_bonding": 3, "is_polar": false, "nearest_neighbours_Å": {"Zn–F": 1.91, "Ca–F": 2.26, "Cs–F": 3.1}, "neighbours": {"Cs": "9 F (3 at 3.10, 3 at 3.29 and 3 at 3.43 Å) [6 more F at 3.74 Å]", "Ca": "6 F at 2.26 Å [CaF₆ octahedron, angles 82 to 98°]", "Zn": "6 F (2 at 1.91 and 4 at 1.96 Å) [ZnF₆ octahedron, angles 86 to 94°]", "F1": "2 Zn at 1.96 Å (145° apart) and 2 Cs at 3.29 and 3.43 Å", "F2": "1 Zn at 1.91 Å, 1 Ca at 2.26 Å and 1 Cs at 3.10 Å"}, "shortest_distances_of_other_pairs_Å": {"Ca–Zn": 3.7, "Zn–Zn": 3.73}, "lowest_mixture_of_other_formulas": [{"formula": "CsZn2F6", "space_group": "Fd-3m", "share_of_atoms": 0.7, "formation_energy_eV_per_atom": -2.483, "structure_is_by_analogy": true}, {"formula": "CaF2", "space_group": "Fm-3m", "share_of_atoms": 0.167, "formation_energy_eV_per_atom": -4.245, "structure_is_from": "the Materials Project"}, {"formula": "Cs2ZnF5", "space_group": "P4/mmm", "share_of_atoms": 0.089, "formation_energy_eV_per_atom": -2.551, "structure_is_from": "Alexandria"}, {"formula": "CsF3", "space_group": "R-3m", "share_of_atoms": 0.044, "formation_energy_eV_per_atom": -1.58, "structure_is_from": "our own calculations"}], "energy_above_that_mixture_meV_per_atom": 24}, "notes_on_the_results": {"notes": ["Through its 6 F, Ca shares corners with 6 Zn. Through its 6 F, Zn shares corners with 2 Ca and 4 Zn (Zn–F–Zn 145°). That count leaves out Cs.", "The relaxed crystal is itself among the listed phases, one from Alexandria.", "The magnetic order is undecided, since the lowest states are too close to rank with confidence.", "Its Fermi level lies about 0.5 eV below a gap of about 5.8 eV, with 2 holes between them for every 18 atoms."]}, "run_times": {"relaxation_and_ground_state": ["The learned potential PET-MAD, first guess at the structure, which DFT may not use (18 atoms): 13 s on 4 vCPUs (AMD EPYC).", "r²SCAN single point, 3 runs (18 atoms): from 19 s (3×3×3 k-mesh, spin-polarised) to 32 s (98 k-points, spin-polarised, light settings) on 4 vCPUs (Intel Xeon), summing to 70 s.", "r²SCAN single point, 11 runs (spin-polarised): from 7 s (18 atoms, 98 k-points, light settings) to 2.3 min (72 atoms, 64 k-points, light settings) on 16 vCPUs, summing to 6.1 min.", "r²SCAN relaxation (18 atoms, 5×5×5 k-mesh, spin-polarised, 5 steps): 14 s on 16 vCPUs (AMD EPYC).", "r²SCAN single point with band energies, 2 runs (18 atoms, 400 k-points, spin-polarised): 12 s (bands at 4 k-points) and 47 s (bands at 101 k-points) on 16 vCPUs.", "Together these used 2.1 vCPU-hours."]}}